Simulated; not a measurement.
{"formula": "CaAu2F12", "space_group": "P-4m2", "property": "phonon spectrum", "method": {"name": "harmonic phonons by finite displacements in r²SCAN+rVV10", "program": "Our DFT code for the forces and phonopy 4.13 for the interpolation, with our own scripts for the force constants and sums", "known_error": "In our tests of r²SCAN, 11 of 136 crystals with a measured structure had an imaginary mode, and in 7 crystals whose lowest mode was at 20i to 73i cm⁻¹, VASP's lay within 9 cm⁻¹ of it."}, "notes": ["The force constants are from frozen waves at 6 distinct wavevectors, on a superlattice that is at least 12 Å across.", "The LO–TO splitting is from Born charges and ε∞ found by perturbation theory in our DFT code with r²SCAN.", "The optical frequencies at Γ are without the shift of the longitudinal modes.", "The zone's boundary is listed only where a wave doubles the cell.", "The dispersion's lines are in the reciprocal axes of the conventional cell, and run from Γ up to the wave that doubles the primitive cell. A point with * is interpolated, which is least sure for the lowest branches, and can make a real mode imaginary. At ζ = 0 the longitudinal modes have their shift for that direction.", "A negative frequency is an imaginary one.", "The values leave out spin–orbit coupling.", "The remaining notes are on the crystal's structure and ground state.", "A real form can lie above another if it is made at high pressure or temperature. DFT can also misrank two forms, as r²SCAN puts rutile above anatase, and hcp Co above bcc.", "In our tests on compounds of Rh, Ir, Pd, Pt or Au with oxygen or a halogen, the gap in r²SCAN+rVV10 was typically 30 to 50% narrower than HSE06's, which may itself be too wide."], "caution": "Some of these results are doubtful; see the notes after them.", "values": {"has_imaginary_modes": true, "most_imaginary_frequency_cm-1": -47, "most_imaginary_at": "Γ", "highest_frequency_cm-1": 685, "optical_frequencies_at_gamma_cm-1": [-47, -47, 69, 76, 76, 78, 89, 98, 98, 149, 149, 169, 181, 181, 217, 217, 236, 236, 236, 253, 254, 254, 255, 264, 267, 267, 288, 304, 324, 324, 586, 586, 591, 591, 611, 612, 630, 630, 641, 641, 656, 657], "highest_longitudinal_frequency_at_gamma_cm-1": 685, "frequencies_at_zone_boundary_cm-1": {"M": [-30, 10, 33, 34, 34, 34, 83, 83, 84, 86, 96, 97, 152, 173, 186, 186, 201, 203, 220, 235, 240, 247, 247, 250, 257, 257, 258, 261, 270, 290, 290, 325, 340, 587, 587, 591, 591, 611, 611, 623, 633, 641, 656, 656, 658], "X": [-28, 24, 30, 46, 48, 59, 69, 78, 80, 85, 89, 90, 160, 162, 175, 187, 191, 210, 223, 224, 232, 250, 251, 253, 254, 257, 258, 266, 273, 292, 294, 324, 337, 587, 589, 591, 593, 608, 609, 624, 637, 643, 656, 657, 662], "R": [-28, 19, 23, 46, 60, 63, 69, 76, 84, 90, 90, 93, 159, 161, 170, 191, 193, 215, 224, 232, 233, 244, 246, 249, 254, 259, 260, 267, 270, 292, 294, 324, 336, 587, 589, 591, 592, 606, 607, 624, 629, 637, 640, 678, 682], "Z": [-27, -27, 31, 31, 39, 64, 64, 72, 78, 87, 87, 88, 150, 150, 186, 190, 190, 210, 210, 235, 235, 238, 254, 255, 256, 256, 262, 267, 267, 300, 304, 324, 324, 586, 586, 591, 591, 608, 610, 631, 631, 639, 639, 679, 680], "A": [-18, 34, 36, 43, 43, 64, 64, 73, 85, 85, 87, 98, 155, 179, 179, 188, 191, 214, 220, 224, 237, 247, 247, 253, 256, 256, 256, 263, 270, 289, 289, 326, 339, 587, 587, 590, 590, 608, 608, 626, 630, 645, 653, 671, 671]}, "dispersion_cm-1": {"(ζ, 0, 0)": {"ζ = 0": [-47, -34, 0, 0, 0, 69, 76, 77, 78, 89, 98, 99, 149, 169, 181, 181, 182, 217, 217, 236, 236, 239, 253, 254, 255, 255, 264, 267, 269, 288, 304, 324, 333, 586, 586, 591, 591, 611, 612, 630, 637, 641, 656, 657, 659], "ζ = 1/4*": [-39, -19, 25, 27, 36, 66, 71, 75, 79, 88, 95, 96, 155, 164, 180, 184, 186, 214, 219, 228, 236, 245, 251, 254, 256, 257, 260, 267, 272, 289, 300, 324, 335, 586, 587, 591, 592, 610, 610, 627, 639, 640, 656, 657, 660], "ζ = 1/2": [-28, 24, 30, 46, 48, 59, 69, 78, 80, 85, 89, 90, 160, 162, 175, 187, 191, 210, 223, 224, 232, 250, 251, 253, 254, 257, 258, 266, 273, 292, 294, 324, 337, 587, 589, 591, 593, 608, 609, 624, 637, 643, 656, 657, 662]}, "(ζ, ζ, 0)": {"ζ = 0": [-47, -34, 0, 0, 0, 69, 76, 77, 78, 89, 98, 99, 149, 169, 181, 181, 182, 217, 217, 236, 236, 239, 253, 254, 255, 255, 264, 267, 269, 288, 304, 324, 333, 586, 586, 591, 591, 611, 612, 630, 637, 641, 656, 657, 659], "ζ = 1/4*": [-24, -12, 5, 41, 43, 62, 67, 77, 82, 89, 92, 98, 155, 168, 179, 181, 195, 209, 223, 225, 238, 245, 251, 253, 253, 258, 259, 268, 269, 288, 297, 325, 337, 587, 588, 591, 592, 610, 610, 628, 636, 642, 656, 657, 658], "ζ = 1/2": [-30, 10, 33, 34, 34, 34, 83, 83, 84, 86, 96, 97, 152, 173, 186, 186, 201, 203, 220, 235, 240, 247, 247, 250, 257, 257, 258, 261, 270, 290, 290, 325, 340, 587, 587, 591, 591, 611, 611, 623, 633, 641, 656, 656, 658]}, "(0, 0, ζ)": {"ζ = 0": [-47, -47, 0, 0, 0, 69, 76, 76, 78, 89, 98, 98, 149, 149, 181, 181, 185, 217, 217, 236, 236, 236, 253, 254, 254, 255, 264, 267, 267, 296, 304, 324, 324, 586, 586, 591, 591, 611, 614, 630, 630, 641, 641, 656, 685], "ζ = 1/4*": [-41, -41, 22, 23, 23, 71, 71, 73, 78, 88, 93, 93, 149, 149, 185, 185, 185, 214, 214, 235, 235, 237, 254, 255, 255, 255, 263, 267, 267, 297, 304, 324, 324, 586, 586, 591, 591, 607, 613, 630, 630, 640, 640, 668, 683], "ζ = 1/2": [-27, -27, 31, 31, 39, 64, 64, 72, 78, 87, 87, 88, 150, 150, 186, 190, 190, 210, 210, 235, 235, 238, 254, 255, 256, 256, 262, 267, 267, 300, 304, 324, 324, 586, 586, 591, 591, 608, 610, 631, 631, 639, 639, 679, 680]}}, "density_of_states": {"bin_width_cm-1": 40, "percent_of_modes": [6, 9, 8, 2, 9, 9, 18, 4, 4, 0, 0, 0, 0, 0, 9, 10, 7, 0], "percent_imaginary": 2.8}, "mean_frequency_cm-1": null, "zero_point_energy_meV_per_atom": null, "vibrational_entropy_J_per_K_mol_atoms": null, "isochoric_heat_capacity_J_per_K_mol_atoms": null}, "structure": {"cell": {"a": 6.015, "c": 6.465}, "sites": [["Ca", "1a", 0, 0, 0], ["Au", "2g", 0, 0.5, 0.2391], ["F", "2g", 0, 0.5, 0.5316], ["F", "2g", 0, 0.5, 0.9435], ["F", "8l", 0.2066, 0.2579, 0.2282]], "relaxed_in": "r²SCAN+rVV10", "starting_structure": "a calculated one from the Materials Project"}, "ground_state": {"method": "r²SCAN+rVV10", "program": "our DFT code", "energy_above_hull_meV_per_atom": 34, "magnetic_order": "none"}, "notes_on_the_results": {"notes": ["There are imaginary modes at 6 of the 6 wavevectors that were calculated. The lowest calculated mode is 47i cm⁻¹ at Γ. It has 79% of its kinetic energy on F and 14% on Ca. F moves furthest. So the crystal would distort at 0 K, unless zero-point motion prevents it. Heat can make such a structure stable, which harmonic phonons can't show.", "The sums over the modes don't count as values, since they need every mode to be real. With every imaginary mode, which is 2.8% of all, taken as a real one of the same size, the sums over the zone give a mean frequency of 294 cm⁻¹, a zero-point energy of 54.7 meV per atom, and at 298 K an entropy of 28.2 and a heat capacity of 20.3 J/(K·mol of atoms). The lowest gap in the spectrum runs from 99 to 149 cm⁻¹.", "The remaining notes are on the crystal's structure and ground state.", "The crystal lies 34 meV per atom above another structure of this formula, one built by analogy in space group C2."]}, "run_times": {"this_property": ["Our DFT code, r²SCAN+rVV10 single point (15 atoms, 128 k-points): 24 s on 4 vCPUs (AMD EPYC).", "Our DFT code, r²SCAN+rVV10 single point, 61 runs: from 11 s (15 atoms, 128 k-points) to 57 s (30 atoms, 64 k-points) on 16 vCPUs, summing to 28 min.", "Our DFT code, r²SCAN DFPT permittivity and Born charges with their ground state (15 atoms, 5×5×5 k-mesh, further k-points of its own for the field's response): 20 s on 16 vCPUs (AMD EPYC).", "phonopy, phonon spectrum and thermal properties from given force constants (15 atoms): 2 s on 4 vCPUs (AMD EPYC).", "phonopy, phonon density of states from given force constants (15 atoms): 2 s on 4 vCPUs (AMD EPYC).", "phonopy, phonon dispersion from given force constants (15 atoms): 2 s on 4 vCPUs (AMD EPYC).", "Together these used 7.5 vCPU-hours."]}}